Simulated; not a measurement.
{"formula": "Pt8Sn", "space_group": "I4/mmm", "property": "plasma frequency and Fermi velocity", "method": {"name": "r²SCAN", "program": "The DFT code and BoltzTraP2 26.3.1", "known_error": "In our tests on 28 metals, its plasma frequencies missed the measured ones by 13% in the median and were mostly too high, most of all in the magnets Fe and FeSn, at 1.7 and 2.6 times the measured."}, "notes": ["BoltzTraP2 interpolated the bands from 357 irreducible k-points. The sums over the Fermi surface are at 300 K, without spin–orbit coupling. The plasma frequency is Drude's, unscreened. All electrons are taken to have one mean free path λ, which isn't calculated. Correlations that make electrons heavier are left out."], "structure": {"cell": {"a": 8.427, "c": 3.977}, "sites": [["Pt", "8h", 0.3336, 0.3336, 0], ["Pt", "8i", 0.3335, 0, 0], ["Sn", "2a", 0, 0, 0]], "relaxed_in": "r²SCAN", "starting_structure": "a calculated one from the Alexandria database"}, "values": {"plasma_frequency_eV": 5.65, "rms_fermi_velocity_1e5_m_per_s": 4.39, "resistivity_times_mean_free_path_1e-16_ohm_m2": 7.64, "lowest_plasma_frequency_eV": 5.46, "highest_plasma_frequency_eV": 6.02, "resistivity_times_mean_free_path_along_best_axis_1e-16_ohm_m2": 7.08, "resistivity_times_mean_free_path_along_worst_axis_1e-16_ohm_m2": 7.95}, "ground_state": {"method": "r²SCAN", "program": "dft", "energy_above_hull_meV_per_atom": 5, "magnetic_order": "none"}, "notes_on_the_results": {"notes": ["The plasma frequency is 5.46 eV in the ab plane and 6.02 along c, with a root mean square of 5.65. On their own k-mesh, these sums have 1.00 states per eV and atom at the Fermi level.", "The resistivity times λ is 7.95 × 10⁻¹⁶ Ω m² in the ab plane and 7.08 along c, with a harmonic mean of 7.64."]}, "run_times": {"this_property": ["r²SCAN single point with band energies (9 atoms, 320 k-points, bands at 78 k-points): 17 s on 4 vCPUs (AMD EPYC).", "r²SCAN single point with band energies, 4 runs (9 atoms, 320 k-points): from 10 s (bands at 150 k-points) to 16 s (bands at 320 k-points) on 16 vCPUs (AMD EPYC), summing to 52 s.", "BoltzTraP2, band interpolation and Boltzmann transport, 3 runs (9 atoms, 7 bands): from 9 s (78 irreducible k-points) to 11 s (357 irreducible k-points) on 4 vCPUs (AMD EPYC), summing to 30 s.", "Together these used 17 vCPU-minutes."]}}